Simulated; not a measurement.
{"formula": "La3OsO7", "space_group": "Cmcm", "property": "lattice thermal conductivity", "of": {"temperature_K": 300}, "method": {"name": "the phonons' Boltzmann equation with three-phonon, four-phonon and isotope scattering but none by spins, and wave-like tunnelling between branches, on forces from r²SCAN", "program": "The DFT code, phono3py 4.13 and FourPhonon 1.3, with our own scripts for the force constants", "known_error": "In our tests near 300 K, some in PBEsol, crystals that were too anharmonic for this method or had imaginary modes came out at 0.3 to 4 times the measured value."}, "notes": ["The crystal is taken as perfectly ordered, and any mixing of its elements on one kind of site, as in a solid solution, would usually lower the conductivity, and greatly if their masses differ widely.", "An element's sites are numbered in the order in which the structure lists them.", "Wavevectors q are in the reciprocal axes of the conventional cell.", "The values leave out spin–orbit coupling.", "The remaining notes are on the crystal's structure and ground state.", "With spin–orbit coupling a gap in r²SCAN is usually too narrow, so it needn't be nearer the real one than the gap without.", "The magnetic orders were compared without spin–orbit coupling, which is strong on Os, and can change which is lowest.", "r²SCAN can choose the wrong magnetic order, or give one to a crystal that really has none."], "caution": "Some of these results are doubtful; see the notes after them.", "structure": {"cell": {"a": 11.211, "b": 7.509, "c": 7.636}, "sites": [["La", "4a", 0, 0, 0], ["La", "8g", 0.2235, 0.3105, 0.25], ["Os", "4b", 0, 0.5, 0], ["O", "4c", 0, 0.4299, 0.25], ["O", "8g", 0.1303, 0.0306, 0.25], ["O", "16h", 0.1235, 0.3168, 0.538]], "relaxed_in": "r²SCAN", "starting_structure": "a calculated one from the Materials Project"}, "values": {"conductivity_W_per_m_K": null}, "ground_state": {"method": "r²SCAN", "program": "dft", "energy_above_hull_meV_per_atom": 0, "magnetic_order": "antiferromagnetic"}, "notes_on_the_results": {"notes": ["The conductivity isn't settled, since at 300 K the calculated widths of its phonons are on average 9.0% of their frequencies, and we trust this perturbation theory only up to 8%. The fitted force constants give no imaginary phonon.", "The solution itself came to 1.81 W/(m K), as a mean over directions. That and the figures below may be far off, and count as no values. In our tests, crystals that were too anharmonic mostly came out at 0.4 to 0.9 times their measured conductivities, but CuI at 4 times. The force constants were fitted to the forces in 32 randomly displaced supercells, with Born charges found by perturbation theory with PBEsol+U, on the crystal as relaxed in that, with a U of 2.5 eV on Os.", "By direction, the solution came to 1.76 W/(m K) along a, 1.31 along b and 2.37 along c.", "The forces are those of the antiferromagnetic state that was calculated, at 0 K. Its spins then have less symmetry than the crystal, so the fit averages the force constants over their domains, and misses the harmonic forces by 0.5%. Heat that the spins carry is left out, and so is their scattering of phonons. That scattering would lower the lattice's part, above all where the spins are disordered. In our test at 300 K, MnF₂, MnO and MnTe, and NiO and Fe₂O₃ with a U, came out at 0.7 to 1.4 times their measured conductivities, but Cr₂O₃ at 3.4 times.", "The heat capacity is 2.33 MJ/(m³ K). In displacements as large as classical thermal motion's, the cubic forces are 16% of the harmonic ones. The strongest bonds set that figure, which says little of a loosely held atom. Over all the modes, most of which carry little heat, the phonons' widths are on average 9.0% of their frequencies. Four-phonon collisions make 21% of the scattering of those that carry the heat.", "Half of the heat is carried by phonons below 69 cm⁻¹, and nine tenths below 373, in a spectrum that reaches 745. Half is carried by free paths of over 5.8 nm, in modes that hold 0.66% of the heat capacity. Half is carried by phonons that are faster than 2.6 km/s, and half by those that live longer than 2.1 ps. These medians follow whichever modes still carry the heat, so more scattering can raise them.", "By frequency, in steps of 100 cm⁻¹ from zero, the shares of the heat are 61, 17, 7, 6, 3 and 4%, with 2% above 600. By branch, counted from the lowest at each wavevector, the first 6 carry 8, 27, 4, 2, 14 and 3%, and the other 60 together 42%.", "These are the 8 modes with the largest shares of the heat on this mesh of 250 wavevectors, each with its number of equivalent wavevectors, its frequency, speed and lifetime, and their joint share: branch 2 at q = (1/5, 0, 0), ×2, 19 cm⁻¹, 3.2 km/s, 65 ps, 6.2%; branch 2 at q = (1/5, 1/5, 0), ×4, 30 cm⁻¹, 2.7 km/s, 30 ps, 5.7%; branch 2 at q = (1/5, 0, 1/5), ×4, 32 cm⁻¹, 2.8 km/s, 27 ps, 5.6%; branch 5 at q = (1/5, 0, 1/5), ×4, 61 cm⁻¹, 5.3 km/s, 6.2 ps, 4.3%; branch 1 at q = (1/5, 0, 0), ×2, 18 cm⁻¹, 2.9 km/s, 38 ps, 3.0%; branch 2 at q = (0, 0, 1/5), ×2, 28 cm⁻¹, 3.2 km/s, 18 ps, 3.0%; branch 2 at q = (0, 1/5, 0), ×2, 27 cm⁻¹, 2.8 km/s, 21 ps, 2.8%; branch 5 at q = (0, 0, 1/5), ×2, 51 cm⁻¹, 5.3 km/s, 5.9 ps, 2.7%. The modes nearest Γ also stand for the longer waves that the mesh misses, so their shares, and those of the lowest frequencies, depend on the mesh. The four-phonon rates are sampled at random, so the lifetime and share of a mode that is scattered mostly that way can be far off.", "It would be 38% higher without four-phonon scattering, the same with one isotope of each element, and the same by relaxation times, which treat every collision as resisting the flow. Tunnelling between modes gives 27% of it, or 0.48 W/(m K), which is left out of the shares of the heat above. Our own correction for the longest sound waves, which phono3py's mesh samples poorly, gives 11% of the conductivity. In grains of 100 nm, whose walls scatter every phonon, it is 1.53 W/(m K), or 85% as much. That includes 0.49 W/(m K) of tunnelling, which was calculated again with the walls' scattering added to the modes' widths. Of the heat in those grains, tunnelling aside, half is carried below 94 cm⁻¹ and nine tenths below 440, and the lowest three branches carry 28%. With tunnelling, the conductivity within such a grain is 1.36 W/(m K) along a, 1.15 along b and 2.09 along c. Tunnelling isn't calculated again for the mean values without four-phonon scattering and with one isotope of each element, but is held at 0.48 W/(m K).", "By the fitted force constants, the lowest optical mode at Γ is 44 cm⁻¹, moving the atoms mostly along b, with 96% of its kinetic energy on La (96% on La1); and the lowest mode of the waves that double the cell, at the zone-boundary point q = (1, 0, 0), is 34 cm⁻¹, moving the atoms mostly along b, with 95% of its kinetic energy on La (92% on La1). Under 40 cm⁻¹ the fit can be off by tens of cm⁻¹, and can hide a weak instability. A mode can be low because its atoms are heavy, so these shares needn't show which atom is held most loosely.", "At 300 K its phonons are strongly damped. Heat then also shifts their frequencies, which is left out, and can change the value by a third or more.", "A separate calculation of its harmonic spectrum, by frozen waves, found no imaginary mode at its own wavevectors.", "The remaining notes are on the crystal's structure and ground state.", "The ground state's band edges weren't searched for again with spin–orbit coupling, so its gap with that may be too wide.", "Without a U, the gap in r²SCAN of a compound with moments on an open d shell can be several times too narrow."]}, "run_times": {"this_property": ["Drawing of randomly displaced supercells: 3 s on 4 vCPUs (AMD EPYC).", "r²SCAN single point, 36 runs (spin-polarised): from 61 s (176 atoms, 4 k-points) to 5.2 min (220 atoms, 2×2×2 k-mesh) on 16 vCPUs (AMD EPYC), summing to 82 min.", "PBEsol+U single point, 2 runs (44 atoms, spin-polarised): 14 s (18 k-points) and 32 s (75 k-points) on 16 vCPUs (AMD EPYC).", "PBEsol+U relaxation (44 atoms, 18 k-points, spin-polarised, 6 steps): 25 s on 16 vCPUs (AMD EPYC).", "PBEsol+U single point with band energies, 2 runs (44 atoms, 75 k-points, spin-polarised): 45 s (bands at 22 k-points) and 92 s (bands at 67 k-points) on 16 vCPUs (AMD EPYC).", "PBEsol+U DFPT permittivity and Born charges with their ground state (44 atoms, 40 k-points, further k-points of its own for the field's response, spin-polarised): 3.2 min on 16 vCPUs (AMD EPYC).", "phono3py and FourPhonon, phonon Boltzmann transport with three-phonon scattering and randomly sampled four-phonon processes, after a fit of force constants to given forces (22 atoms, 250 three-phonon q-points): 5.7 min on 16 vCPUs (Intel Xeon).", "Together these used 25 vCPU-hours."]}}